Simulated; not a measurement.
{"formula": "MoTeO6", "space_group": "R-3", "property": "point defect", "of": {"defect": "Mo vacancy"}, "method": {"name": "HSE06 supercell at one k-point, with the atoms held where r²SCAN left them after a search in PBEsol, and corrected for its size", "program": "VASP 6.6.1, with our DFT code for the band gap and the permittivities, and pydefect 0.10.1 for the correction"}, "notes": ["Charges from +4 to −6 were calculated, in a supercell of 64 atoms whose images lie 10.1 Å apart. There, at one mean-value k-point, away from Γ, VASP relaxed 86 defect structures with PBEsol, and then, with r²SCAN, the best at each charge that the defect held. A relaxation stops, often at its first step in the second functional, once it is predicted to gain under 4 meV more in the first or 8 meV in the second, and that gain is counted. One that runs out of steps may have up to 50 meV left. The size correction (after Kumagai and Oba) uses a static permittivity of 50 to 61 by axis.", "At a charge of −4 or above, the vacancy's holes can bond the anions around it in many ways. So further starting structures brought those anions together, or moved one towards the empty site. The most promising new structures, if any, were also relaxed in r²SCAN, and count where it finds them clearly lower. A still lower one isn't ruled out.", "Each charge's spin was chosen at a k-point that splits degenerate levels, and in PBEsol unless another came close there, so a higher one may be the true one. Only the nearest neighbours are listed, so longer bonds may be left out.", "In such a compound of Mo, HSE06's gap may be too wide as well as too narrow, and the levels' depths err with it.", "The remaining notes are on the crystal's structure and ground state.", "The gap in r²SCAN is typically 20 to 30% too narrow, by our tests."], "caution": "Some of these results are doubtful; see the notes after them.", "values": {"host_band_gap_eV": 2.87, "stable_charges": null, "transition_levels": [{"charges": "+4/+1", "above_valence_band_eV": null, "below_conduction_band_eV": null}, {"charges": "+1/-3", "above_valence_band_eV": null, "below_conduction_band_eV": null}, {"charges": "-3/-4", "above_valence_band_eV": null, "below_conduction_band_eV": null}]}, "structure": {"cell": {"a": 5.05, "c": 13.12}, "sites": [["Mo", "3a", 0, 0, 0], ["Te", "3b", 0, 0, 0.5], ["O", "18f", -0.0002, 0.3927, 0.2506]], "relaxed_in": "r²SCAN", "starting_structure": "a calculated one from the Alexandria database"}, "ground_state": {"method": "r²SCAN", "program": "our DFT code", "energy_above_hull_meV_per_atom": 56, "magnetic_order": "none"}, "notes_on_the_results": {"notes": ["VASP then ran HSE06 on ten of the defect's structures and on the perfect cell, with the atoms held. Those are the states that were stable in r²SCAN or might become so, and the hybrid hasn't tested any other charge. The valence-band top is the perfect cell's highest level, moved by r²SCAN's step from its k-point to the true top, and the gap of 2.9 eV is HSE06's by our DFT code. These values leave out spin–orbit coupling, which hardly changes the ground state's gap.", "The study in r²SCAN has these doubts. The closed shell at a charge of +2 came out unstable beside a stable open one, from whose structure it wasn't started. So a lower form or spin of it may have been missed, and its energy and levels aren't settled. That charge may be the lowest in mid-gap, so the energy there isn't settled. With the Fermi level at the conduction-band bottom, Te on Mo's site and a distant vacancy of Te together cost 7.7 eV less, so there this vacancy may turn into such a pair. Whether a charge more negative than 0 is stable isn't known, since that turns on an energy that this method can't give. The hybrid ran only on its structures, so a level beside a charge of +2 isn't settled here either.", "As the Fermi level rises through the gap, the defect's charge seems to go from +4 to +1, then −3, then −4. (+4/+1) isn't settled, and came out 1.89 eV above the valence-band top and 0.98 eV below the conduction-band bottom. It takes more than one electron at once (negative U), and there the charge +3 lies 0.39 eV higher and +2 lies 0.03 eV higher. (+1/−3) isn't settled: at a charge of 0, a further electron may well be held like the one before it, but this method can't show by how much. Whatever that state's energy, the charges +1 and −1 cross 2.60 eV above the valence-band top and 0.27 eV below the conduction-band bottom, so the donor level is at least that deep. The charge of −3 may not be stable at all, since the state at a charge of 0 may lie lower. (−3/−4) isn't settled, and came out 2.40 eV above the valence-band top and 0.47 eV below the conduction-band bottom.", "Counting from the valence-band top, the study from r²SCAN's energies, in the same gap, has (+4/+1) at 1.85 eV; (+1/−4) unsettled at 2.32 eV. Not all of that study's levels are settled.", "At a charge of −4, one O atom nearby moves 1.6 Å, and then has 2 O at 1.39 to 1.52 Å. At a charge of −3, with one unpaired electron and 84% of the atoms' spin on one O, one O atom nearby moves 1.6 Å, and then has 2 O at 1.38 to 1.47 Å. At a charge of +1, with one unpaired electron and 79% of the atoms' spin on five O, one O atom nearby moves 1.8 Å, and then has 2 O at 1.37 to 1.46 Å, while one other O atom moves 1.8 Å, and 6 atoms have between them formed 4 O–O bonds of 1.36 to 1.47 Å. At a charge of +4, with two unpaired electrons and 84% of the atoms' spin on four O, one O atom nearby moves 1.9 Å, and then has 2 O at 1.36 Å, while one other O atom moves 1.8 Å, and 6 atoms have between them formed 4 O–O bonds of 1.36 Å.", "At a charge of +3, HSE06 leaves a force of 1.3 eV/Å, net of any in the perfect cell, on an atom of a localised state that misses being stable by 0.39 eV, so that state might gain up to some tenths of an eV by relaxing.", "These further numbers aren't settled. By HSE06's own states, at +4, +3, +2, +1, 0, −1, −2, −3, −4 and −5, (+1/−3) lies 0.51 eV below the conduction-band bottom, and (+1/0) lies 0.41 eV inside the conduction band."], "on_the_method": {"known_error": "This sort of defect wasn't checked systematically, but donors' levels deeper than 0.1 eV were 0.3 eV from measured ones on average, and anion vacancies' 0.5 eV."}}, "run_times": {"this_property": ["Our DFT code, r²SCAN single point (8 atoms, 98 k-points): 6 s on 4 vCPUs (Intel Xeon).", "Our DFT code, HSE06 single point with band energies (8 atoms, 98 k-points, bands at 3 k-points): 28 s on 16 vCPUs (Intel Xeon).", "Our DFT code, r²SCAN single point with band energies (8 atoms, 6×6×6 k-mesh, bands at 4 k-points): 7 s on 4 vCPUs (Intel Xeon).", "Our DFT code, r²SCAN DFPT Γ-point phonons, permittivity and Born charges with their ground state (8 atoms, 162 k-points, further k-points of its own for the field's response): 69 s on 16 vCPUs (Intel Xeon).", "pydefect, finite-size charge corrections, 107 runs: 1 to 4 s each on 4 vCPUs, summing to 4.2 min.", "Its runs, timed or not, include those on the perfect crystal, and the semilocal search for the defect's structures."]}}